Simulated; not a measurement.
{"formula": "BaAuSb", "space_group": "P-6m2", "property": "relaxed structure and formation energy", "method": {"name": "r²SCAN+rVV10", "program": "dft"}, "notes": ["A learned potential took the relaxation's first steps, and DFT finished it. No distortion of lower symmetry was looked for, except any that an order of spins or orbitals brings, so the crystal may be unstable against one.", "The values with spin–orbit coupling rest on a further run, with no atom moved. All the others leave it out.", "The hull is built from a list of measured and predicted phases of these elements, in the same method. Most of those were relaxed by a learned potential and then loosely by DFT, which in a few left the potential's cell as it was.", "In our tests the cohesive energies of 22 transition metals missed by 0.4 eV per atom on average, and a compound carries its elements' errors in proportion.", "The states at the Fermi level are averaged over about 0.1 eV.", "The formation energy is relative to bcc Ba, fcc Au and rhombohedral Sb."], "values": {"formation_energy_eV_per_atom": -1.042, "energy_above_hull_meV_per_atom": 19, "cohesive_energy_eV_per_atom": 3.99, "band_gap_eV": 0.0, "states_at_fermi_level_per_eV_per_atom": 0.12, "unenhanced_sommerfeld_coefficient_mJ_per_K2_per_mol_of_atoms": 0.29, "density_g_per_cm3": 8.2, "volume_Å3_per_atom": 30.78, "magnetic_order": "none", "formation_energy_with_spin_orbit_eV_per_atom": -1.045, "band_gap_with_spin_orbit_eV": 0.0, "states_at_fermi_level_with_spin_orbit_per_eV_per_atom": 0.12, "dimensions_of_bonding": 3, "is_polar": false, "nearest_neighbours_Å": {"Au–Sb": 2.74, "Ba–Au": 3.62}, "neighbours": {"Ba": "6 Au at 3.62 Å and 6 Sb at 3.62 Å", "Au": "3 Sb at 2.74 Å and 6 Ba at 3.62 Å", "Sb": "3 Au at 2.74 Å and 6 Ba at 3.62 Å"}, "lowest_mixture_of_other_formulas": [{"formula": "Ba3Au4Sb4", "space_group": "C2/m", "share_of_atoms": 0.55, "formation_energy_eV_per_atom": -0.839, "structure_is_from": "Alexandria"}, {"formula": "Ba3Au4Sb2", "space_group": "C2/m", "share_of_atoms": 0.3, "formation_energy_eV_per_atom": -0.919, "structure_is_from": "Alexandria"}, {"formula": "Ba5Sb4", "space_group": "Cmce", "share_of_atoms": 0.15, "formation_energy_eV_per_atom": -1.316, "structure_is_from": "the Materials Project"}], "energy_above_that_mixture_meV_per_atom": -107}, "measured": ["Measured on BaSbAu (P63/mmc): volume 30.26 Å³/atom (293 K, diffraction).", "Measured on BaSbAu (P63/mmc): volume 30.23 Å³/atom (diffraction)."], "structure": {"cell": {"a": 4.741, "c": 4.744}, "sites": [["Ba", "1a", 0, 0, 0], ["Au", "1d", "1/3", "2/3", 0.5], ["Sb", "1f", "2/3", "1/3", 0.5]], "relaxed_in": "r²SCAN+rVV10", "before_relaxation": {"source": "a calculated one from the Alexandria database", "space_group": "P-6m2", "cell": {"a": 4.811, "c": 4.821}, "sites": [["Ba", "1a", 0, 0, 0], ["Au", "1d", "1/3", "2/3", 0.5], ["Sb", "1f", "2/3", "1/3", 0.5]]}}, "notes_on_the_results": {"notes": ["The crystal lies 19 meV per atom above another structure of this formula, a measured one (COD 2200818) in space group P6_3/mmc. That structure has a formation energy of −1.061 eV per atom and 30.7 Å³ per atom, and is listed with 6 atoms in its primitive cell. On its own mesh of k-points, that structure's gap is zero in r²SCAN+rVV10.", "No lower state came from starting with parallel spins.", "Its electrons could fill whole bands, but these overlap the next by at least 0.83 eV."], "on_the_method": {"known_error": "On compounds with a large volume per atom in our tests, it missed measured formation enthalpies by 0.06 eV per atom and volumes by 1.7% on average. Its competing phases and elements may have used any of our builds. Put on one zero, their energies agreed within 0.13 meV per atom in nine of ten, but about one magnetic run in fifty ended in another state."}}, "run_times": {"relaxation_and_ground_state": ["The learned potential PET-MAD, first guess at the structure, which DFT may not use (3 atoms): 13 s on 4 vCPUs (AMD EPYC).", "r²SCAN+rVV10 single point, 4 runs (3 atoms): from 8 s (8×8×8 k-mesh, light settings) to 12 s (8×8×8 k-mesh, spin-polarised, light settings) on 4 vCPUs (AMD EPYC), summing to 38 s.", "r²SCAN+rVV10 relaxation (3 atoms, 8×8×8 k-mesh, 4 steps): 12 s on 4 vCPUs (AMD EPYC).", "r²SCAN+rVV10 relaxation (3 atoms, 14×14×14 k-mesh, 4 steps): 14 s on 16 vCPUs (AMD EPYC).", "r²SCAN+rVV10 single point with band energies (3 atoms, 9×9×9 k-mesh, bands at 200 k-points): 16 s on 4 vCPUs (AMD EPYC).", "r²SCAN+rVV10 single point with density of states (3 atoms, 12×12×12 k-mesh): 24 s on 4 vCPUs (AMD EPYC).", "r²SCAN+rVV10+SOC single point with density of states (3 atoms, 12×12×12 k-mesh): 19 s on 16 vCPUs (AMD EPYC).", "Together these used 16 vCPU-minutes."]}}